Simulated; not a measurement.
{"formula": "Tm2S3", "space_group": "R-3c", "property": "large polarons", "method": {"name": "r²SCAN, by Fröhlich's model and Feynman's solution of it, from the band masses, the Born charges and the vibrations at Γ", "program": "our DFT code", "known_error": "In our tests on six simple semiconductors and halides, the electrons' coupling lay within 20% of the value that follows from measurements in five (listed by Devreese, arXiv:cond-mat/0004497) and was half of it in CuCl (whose measured phonon we took from memory), and holes, edges of d or f bands and compounds of Pb, Bi or Po weren't tested; none of those tests used our PAW files with 4f in the core."}, "notes": ["With 4f held in the core, the band edges are those of the other electrons, and the real crystal may have a 4f level between them.", "Masses are in electron masses, at the polar phonons' energy from each band edge, and α is the Fröhlich coupling. The model leaves out short-range forces, which can trap a carrier whatever its α.", "Here k is in the reciprocal vectors of the cell that is given.", "The remaining notes are on the crystal's structure and ground state.", "A real form can lie above another if it is made at high pressure or temperature. DFT can also misrank two forms, as r²SCAN puts rutile above anatase, and hcp Co above bcc.", "Tm is calculated as trivalent, with its 4f electrons held in the core, so their moment and levels are left out. Its PAW file is pslibrary's, regenerated with an added f projector that was set by agreement with VASP.", "The gap in r²SCAN is usually too narrow, but the 4f levels that are left out, above all Pr's and Tb's, can really lie inside a wide gap, and make the real one narrower still."], "caution": "The crystal's structure or ground state is in some doubt; see the notes after the results.", "values": {"electron_frohlich_coupling": 2.19, "electron_polaron_binding_meV": 87, "electron_polaron_mass_m_e": 1.5, "hole_frohlich_coupling": 1.93, "hole_polaron_binding_meV": 76, "hole_polaron_mass_m_e": 1.5, "mean_longitudinal_polar_phonon_meV": 38}, "structure": {"cell": {"a": 6.762, "c": 18.261}, "sites": [["Tm", "12c", 0, 0, 0.1506], ["S", "18e", 0.3031, 0, 0.25]], "relaxed_in": "r²SCAN", "starting_structure": "a measured one from the Crystallography Open Database"}, "ground_state": {"method": "r²SCAN", "program": "our DFT code", "energy_above_hull_meV_per_atom": 14, "magnetic_order_without_4f_moments": "none"}, "notes_on_the_results": {"notes": ["ε∞ is 5.62 and ε₀ is 14.8, and 1/ε∞ − 1/ε₀, as a mean over directions, is 0.111. The longitudinal polar modes that screen most lie between 23 and 42 meV.", "Electrons, at a point near k = (0.29, 0.29, 0): the conductivity mass is 0.91, and α uses ⟨√m⟩² = 1.1. Summed over the polar modes, α is 2.19, and with a mean phonon of 38 meV the length √(ħ/2mω) is 9.5 Å. The polaron is bound by 86.6 meV, and its mass is 1.5. With the band's anisotropy, the coupling adds to the polaron's mass, to first order, as α = 2.49 would in a round band. By direction and band, the masses run from about 0.63 to 3.4 or more, so one mass stands for them only roughly.", "Holes, at Γ: the conductivity mass is 1.0, and α uses ⟨√m⟩² = 0.85. Summed over the polar modes, α is 1.93, and with a mean phonon of 38 meV the length √(ħ/2mω) is 10.8 Å. The polaron is bound by 76.2 meV, and its mass is 1.5. By direction and band, the masses run from about 0.34 to 1.1 or more, so one mass stands for them only roughly.", "Each band within 0.12 eV of an edge is calculated out to 0.4 Å⁻¹ from it, and interpolated smoothly between the calculated directions. The conductivity mass is from the carriers' mean squared speed in those bands, by Boltzmann's weights. Their kT is set to two fifths of the phonons' energy, so that a parabolic band's current would be carried at that energy.", "For the coupling and the range of masses, a band is taken as a parabola in each direction, which understates α and the polaron's mass where it flattens further out. Where it doesn't reach the phonons' energy, the parabola is fitted where it comes nearest to that, and is rough. In the coupling, a split-off band counts by its Boltzmann factor at 300 K, or is left out if it's over 0.04 eV away and flat in some direction. A polaron's mass is the conductivity mass times the factor that Feynman's whole solution gives for the ellipsoid that best fits its band.", "The remaining notes are on the crystal's structure and ground state.", "The crystal lies 14 meV per atom above another structure of this formula, a measured one (COD 1537163) in space group Ia-3."]}, "run_times": {"this_property": ["Our DFT code, r²SCAN DFPT Γ-point phonons, permittivity and Born charges with their ground state (10 atoms, 50 k-points, 72-point k-mesh for the field's response in a reduced basis): 1.7 min on 16 vCPUs (Intel Xeon).", "Our DFT code, r²SCAN single point with band energies (10 atoms, 50 k-points, bands at 197 k-points): 10 s on 16 vCPUs (Intel Xeon).", "Our DFT code, r²SCAN single point with band energies, 2 runs (10 atoms, 50 k-points): 5 s (bands at 1 k-point) and 13 s (bands at 56 k-points) on 4 vCPUs (AMD EPYC).", "Together these used 31 vCPU-minutes."]}}